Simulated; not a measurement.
{"formula": "CaHg4F10", "space_group": "I4/m", "property": "spin–orbit splittings at the band edges", "method": {"name": "r²SCAN with spin–orbit coupling", "program": "dft", "known_error": "In our tests on 11 semiconductors with no atom heavier than tellurium, r²SCAN's split-off energies were typically 5% under the measured ones (in Carrier and Wei, arXiv:cond-mat/0403409), while its gaps are usually too narrow, and its spin splittings have had only one test against measurement (Sakano et al., arXiv:1205.3005)."}, "notes": ["The bands, and so the gap, were made self-consistent with spin–orbit coupling, with no atom moved.", "The crystal has an inversion, which with time reversal keeps every level twofold, so no band's spins are split.", "The remaining notes are on the crystal's structure and ground state.", "The gap of a halide in r²SCAN is typically 25 to 35% too narrow, by our tests.", "With spin–orbit coupling a gap in r²SCAN is usually too narrow, so it needn't be nearer the real one than the gap without."], "values": {"r²SCAN_gap_without_the_coupling_eV": 2.14, "r²SCAN_gap_with_the_coupling_eV": 1.83, "valence_top_at": "Γ", "conduction_bottom_at": "Γ", "valence_spin_splitting_meV": 0, "valence_spin_splitting_coefficient_α_eV_Å": 0, "conduction_spin_splitting_meV": 0, "conduction_spin_splitting_coefficient_α_eV_Å": 0}, "structure": {"cell": {"a": 8.741, "c": 5.529}, "sites": [["Ca", "2a", 0, 0, 0], ["Hg", "8h", 0.2006, 0.3997, 0], ["F", "4d", 0, 0.5, 0.25], ["F", "16i", 0.0988, 0.197, 0.2464]], "relaxed_in": "r²SCAN", "starting_structure": "a guess, made by putting other elements into another crystal's structure, and relaxing or resizing it with learned potentials"}, "ground_state": {"method": "r²SCAN", "program": "dft", "energy_above_hull_meV_per_atom": 0, "magnetic_order": "none"}, "notes_on_the_results": {"notes": ["Without the coupling, neither edge is a threefold level that lies clear of the other bands, so no split-off energy is given."]}, "run_times": {"this_property": ["r²SCAN+SOC single point with band energies (15 atoms, 45 k-points, with a search for the band edges over many further k-points): 8 s on 16 vCPUs (AMD EPYC)."]}}